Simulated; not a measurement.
{"formula": "HgCdTe2", "space_group": "P-4m2", "property": "phonon-limited carrier mobility", "of": {"carriers": "electrons"}, "method": {"name": "An attempt at the Boltzmann equation with all phonons and electron–phonon matrix elements in PBEsol at the structure given", "program": "ABINIT 10.8.3"}, "notes": ["The remaining notes are on the crystal's structure and ground state.", "The ground state's two gaps alone don't show whether spin–orbit coupling has inverted the bands.", "With spin–orbit coupling a gap in r²SCAN+rVV10 is usually too narrow, unless the bands are inverted, so it needn't be nearer the real one than the gap without."], "caution": "Some of these results are doubtful; see the notes after them.", "structure": {"cell": {"a": 4.615, "c": 6.511}, "sites": [["Hg", "1a", 0, 0, 0], ["Cd", "1c", 0.5, 0.5, 0.5], ["Te", "2g", 0, 0.5, 0.2511]], "relaxed_in": "r²SCAN+rVV10", "starting_structure": "an ordered model of a disordered alloy, made by putting other elements into a structure from the Materials Project or the Crystallography Open Database and relaxing it with the learned potential PET-OMat"}, "values": {"drift_mobility_300K_cm2_per_V_s": null}, "ground_state": {"method": "r²SCAN+rVV10", "program": "our DFT code", "energy_above_hull_meV_per_atom": 5, "magnetic_order": "none"}, "notes_on_the_results": {"notes": ["No value is given, since we calculate the scattering in PBEsol, in which this crystal's valence and conduction bands overlap or lie under 0.1 eV apart, or else meet once spin–orbit coupling is added.", "The remaining notes are on the crystal's structure and ground state.", "In r²SCAN+rVV10, a gap as narrow as this crystal's is often half the real one, or less."], "on_the_method": {"known_error": "It leaves out defects, dopants, polarons and two-phonon scattering, and our tests, in which ten mobilities came out 0.7 to 3.2 times those measured, had no run that failed a check, as this one did."}}, "run_times": {"this_property": ["ABINIT, PBEsol search for band valleys with its ground state (4 atoms): 81 s on 32 vCPUs (AMD EPYC)."]}}